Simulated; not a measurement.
{"formula": "B3AsO6", "space_group": "C2", "property": "second-order optical susceptibility", "method": {"name": "r²SCAN perturbation theory to third order, for the electrons at low frequency with the ions held", "program": "The DFT code, with our own scripts for the figures over directions", "known_error": "In our tests on 17 crystals with gaps over 1.5 eV in r²SCAN, a main entry was typically 15% from the one measured with infrared light and at worst 3 times it, in NaNO₂, and small entries were far rougher."}, "notes": ["The response has local fields but no excitons, and keeps r²SCAN's own gap, which is about 5.3 eV on its k-mesh, though a mesh can miss the band edges.", "d is half of χ⁽²⁾, in Voigt's notation with x along a, y along b and z normal to both. Symmetry, and Kleinman's at low frequency, gives the entries that aren't listed, and all change sign in the inverted crystal.", "A powder's d is Kurtz and Perry's root mean square over orientations, which ignores phase matching. The largest d is a size, without its sign.", "Miller's ratio is the powder's d over the cube of the mean linear susceptibility.", "The remaining notes are on the crystal's structure and ground state.", "The gap in r²SCAN is typically 20 to 30% too narrow, by our tests."], "structure": {"cell": {"a": 6.969, "b": 5.096, "c": 6.286, "beta": 105.82}, "sites": [["B", "2a", 0, 0, 0], ["B", "4c", 0.2457, 0.8395, 0.797], ["As", "2b", 0, 0.2132, 0.5], ["O", "4c", 0.0913, 0.1767, 0.1933], ["O", "4c", 0.1522, 0.8361, 0.9561], ["O", "4c", 0.1929, 0.9848, 0.6058]], "relaxed_in": "r²SCAN", "starting_structure": "a calculated one from the Alexandria database"}, "values": {"powder_d_pm_per_V": 1.15, "largest_d_with_pump_and_harmonic_polarised_alike_pm_per_V": 1.59, "light_polarised_for_that_d": "at θ = 42° from z and φ = 129° from x", "d_pm_per_V": {"d14": -1.08, "d22": -1.0, "d23": 0.91, "d16": -0.41}, "refractive_indices_for_light_polarised": {"along b": 1.646, "at θ = 48° from z and φ = 0° from x": 1.713, "at θ = 42° from z and φ = 180° from x": 1.878}, "miller_ratio_pm_per_V": 0.133}, "ground_state": {"method": "r²SCAN", "program": "dft", "energy_above_hull_meV_per_atom": 8, "magnetic_order": "none"}, "run_times": {"this_property": ["r²SCAN DFPT Raman tensors and χ⁽²⁾ with their ground state (10 atoms, 48 k-points, 100-point k-mesh for the density and further k-points of its own for the field's response): 27 s on 16 vCPUs (AMD EPYC)."]}}